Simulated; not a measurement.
{"formula": "Na3B6O10Br", "space_group": "Pnma", "property": "refractive index and optical absorption", "method": {"name": "r²SCAN by independent particles, moved to HSE06's gap, without excitons, local fields, phonons or spin–orbit coupling", "program": "dft", "known_error": "In our tests on 54 crystals with direct gaps over 1.2 eV, it missed the refractive index measured below the gap by 3% on average, while Abbe numbers were about a quarter too high, and absorption near the edge was often only half the measured."}, "notes": ["The onsets share the error of HSE06's gap. In our tests on 19 crystals other than halides to which it gave over 6 eV, HSE06 missed the measured gap, mostly an edge of absorption, by 0.65 eV on average, and was usually too narrow.", "The remaining notes are on the crystal's structure and ground state.", "The gap in r²SCAN is typically 20 to 30% too narrow, by our tests."], "caution": "Some of these results are doubtful; see the notes after them.", "structure": {"cell": {"a": 12.805, "b": 9.895, "c": 7.492}, "sites": [["Na", "4a", 0, 0, 0], ["Na", "4b", 0, 0, 0.5], ["Na", "4c", 0.1918, 0.25, 0.0957], ["B", "4c", 0.0064, 0.25, 0.7554], ["B", "4c", 0.182, 0.25, 0.619], ["B", "8d", 0.1607, 0.6186, 0.2491], ["B", "8d", 0.2274, 0.0188, 0.5167], ["O", "4c", 0.1124, 0.25, 0.774], ["O", "4c", 0.2942, 0.25, 0.6817], ["O", "8d", 0.0464, 0.6298, 0.253], ["O", "8d", 0.1646, 0.1296, 0.5108], ["O", "8d", 0.1858, 0.5112, 0.1238], ["O", "8d", 0.2034, 0.5956, 0.4246], ["Br", "4c", 0.4619, 0.25, 0.2894]], "relaxed_in": "r²SCAN", "starting_structure": "a calculated one from the Materials Project"}, "values": {"refractive_index_at_long_wavelengths": 1.57, "electronic_permittivity": 2.48, "refractive_index_at_589_nm": 1.59, "refractive_index_at_589_nm_by_polarisation": {"along a": 1.59, "along b": 1.61, "along c": 1.57}, "birefringence_at_long_wavelengths": 0.037, "birefringence_at_589_nm": 0.039, "abbe_number": 61, "onset_of_direct_absorption_at_1_per_μm_eV": 6.26, "onset_above_band_gap_eV": 0.1, "onset_of_direct_absorption_at_10_per_μm_eV": 7.27, "direct_absorption_at_589_nm_per_μm": 0, "efficiency_of_an_ideal_solar_cell_0.5_μm_thick_by_direct_absorption_percent": 0.0}, "ground_state": {"method": "r²SCAN", "program": "dft", "energy_above_hull_meV_per_atom": 0, "magnetic_order": "none"}, "notes_on_the_results": {"notes": ["Every transition is moved up by 0.72 eV, which makes the least direct gap 6.15 eV, as in HSE06. That is also its band gap.", "The transition across r²SCAN's least direct gap, at Γ, is weak: its Kane energy 2|p|²/m is 0.53 eV, as a mean over polarisations (1.6 along a, 0.00 along b and 0.00 along c). That is summed over the 2 transitions within about 0.03 eV of the lowest. The first transition at that point whose mean Kane energy is 1 eV or more lies 0.38 eV higher.", "Some polarisation reaches 1 per μm at 6.20 eV, and at 6.55 eV all of them do, a spread of 0.34 eV. By axis, it is first reached at 6.20 eV along a, 6.55 eV along b and 6.22 eV along c.", "Up to 13 eV, the mean ε₂, smoothed by 0.1 eV, has a peak of 3.1 at 10.9 eV.", "Spin–orbit coupling, which is left out, narrows the band gap by 0.07 eV, and may move the onsets by as much.", "The remaining notes are on the crystal's structure and ground state.", "The crystal's relaxation moved far from the starting structure."]}, "run_times": {"this_property": ["HSE06 single point with band energies (80 atoms, 8 k-points, bands at 4 k-points): 47 s on 32 vCPUs (AMD EPYC).", "r²SCAN single point with independent-particle optics (80 atoms, 24 k-points, 438 bands, k·p interpolation between the k-points): 97 s on 16 vCPUs (AMD EPYC).", "r²SCAN single point with independent-particle optics (80 atoms, 24 k-points, 1 k-point for the optics, 139 empty bands): 55 s on 16 vCPUs (AMD EPYC).", "Together these used 66 vCPU-minutes."]}}